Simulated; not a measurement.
{"formula": "CoSb3", "space_group": "Im-3", "property": "pair of antisites", "of": {"defect": "Co and Sb on each other's sites", "charge": 0}, "method": {"name": "r²SCAN supercell, relaxed in a fixed cell", "program": "dft", "known_error": "It wasn't checked against measurement; in our tests larger cells changed it by up to 0.52 eV, and may change it by more where the two atoms aren't neighbours or leave their sites."}, "notes": ["Those differ slightly, which adds to the error of any difference between the runs, and can by itself fail a check.", "Two nearby atoms of unlike elements, from among Co and Sb, were exchanged in a supercell of 64 atoms that repeats every 12.8 Å, and all atoms were relaxed in the fixed cell.", "Only the neutral defect was calculated, though in a crystal with a gap a charged one may cost less.", "The values leave out spin–orbit coupling."], "caution": "The crystal's structure or ground state is in some doubt; see the notes after the results.", "values": {"energy_to_exchange_two_nearby_atoms_eV": 5.25}, "structure": {"cell": {"a": 9.056}, "sites": [["Co", "8c", 0.25, 0.25, 0.25], ["Sb", "24g", 0, 0.1586, 0.334]], "relaxed_in": "r²SCAN", "starting_structure": "a measured one from the Crystallography Open Database"}, "ground_state": {"method": "r²SCAN", "program": "dft", "energy_above_hull_meV_per_atom": 0, "magnetic_order": "none"}, "notes_on_the_results": {"notes": ["The cheapest pair that stays exchanged is Co–Sb (4.40 Å), whose exchange takes 5.25 eV.", "The mean distance to the atoms that were nearest to each site goes from 2.53 to 2.87 Å with Sb on Co's site (6 Sb) and from 2.53 to 2.49 Å with Co on Sb's site (2 Co). One Sb atom moves by 0.6 Å.", "The exchanged atoms' moments: Co +2.2 μB, against +0.0 on its own site. Each is counted in a sphere whose size follows the atom's shortest bond, so part of a change can come from that. It has a moment of 3.99 μB. The crystal's gap in r²SCAN is 0.43 eV, and the swap leaves no level deep in it, and no free electrons or holes.", "A learned potential (PET-OMat) gave DFT its first guesses, and found no other low minimum by pushing the atoms around this pair, leaving aside any in which it goes back. Also relaxed: Co–Sb (4.47 Å), 0.08 eV higher. Co–Sb (2.53 Å) doesn't count, since on relaxing one of the two atoms goes back to its own site. But the exchange of Co–Sb (2.53 Å) then leaves another defect, with an atom of Co 2.5 Å from the nearest Co site. That takes only about 3.8 eV, on the relaxation's k-points and with no further check, so the crystal may disorder more easily than its swap suggests.", "The remaining notes are on the crystal's structure and ground state.", "In r²SCAN, a gap as narrow as this crystal's is often half the real one, or less."]}, "run_times": {"this_property": ["The learned potential PET-OMat, relaxations of a supercell with an antisite pair, 2 runs (64 atoms): 24 s (2 defect positions) and 38 s (1 defect position) on 16 vCPUs.", "r²SCAN relaxation in a fixed cell, 2 runs (64 atoms, 2×2×2 k-mesh): 9 s (15 steps) and 9 s (spin-polarised, 7 steps) on one H100 GPU.", "r²SCAN relaxation in a fixed cell, 5 runs (64 atoms, 2×2×2 k-mesh): from 78 s (6 steps) to 3.5 min (spin-polarised, 6 steps) on 16 vCPUs, summing to 9.4 min.", "r²SCAN single point, 4 runs (64 atoms, spin-polarised): from 86 s (2×2×2 k-mesh) to 3.9 min (3×3×3 k-mesh) on 16 vCPUs (AMD EPYC), summing to 11 min.", "r²SCAN single point (16 atoms, 108 k-points): 17 s on 4 vCPUs (Intel Xeon 6975P-C).", "r²SCAN single point (64 atoms, 3×3×3 k-mesh, spin-polarised): 10 s on one H100 GPU.", "r²SCAN single point (64 atoms, 2×2×2 k-mesh, spin-polarised): 5.1 min on 16 vCPUs (AMD EPYC).", "Together these used 7.0 vCPU-hours and 29 s of an H100.", "Its runs, timed or not, include those on the perfect crystal."]}}